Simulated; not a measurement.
{"formula": "BaGeO3", "space_group": "C2/c", "property": "electronic permittivity and Born charges", "method": {"name": "HSE06 perturbation theory, with the ions held, on the structure from r²SCAN", "program": "dft", "known_error": "In our tests of HSE06 on 19 crystals without moments, the electronic permittivity was typically 2% from the measured one, and at worst 35% too low."}, "notes": ["Those differ slightly, which adds to the error of any difference between the runs, and can by itself fail a check.", "The indices and the reflectance, at normal incidence, hold well below the gap and above the vibrations, and the polarisability is by Clausius and Mossotti's relation. A single permittivity is a mean over directions, and the single index and the reflectance follow from the mean electronic permittivity. The principal indices are listed lowest first, and the birefringence is their spread.", "Tensors have x along a and y in the plane of a and b, and a Born tensor is that of the atom at its site's listed position, with a row for each direction of the field. An element's sites are numbered in the structure's order.", "The structure's stability wasn't tested in HSE06.", "The remaining notes are on the crystal's structure and ground state.", "The gap in r²SCAN is typically 20 to 30% too narrow, by our tests."], "caution": "Some of these results are doubtful; see the notes after them.", "structure": {"cell": {"a": 13.221, "b": 7.651, "c": 11.681, "beta": 111.69}, "sites": [["Ba", "4c", 0.25, 0.25, 0], ["Ba", "8f", 0.0869, 0.2404, 0.4993], ["Ge", "4e", 0, 0.8319, 0.25], ["Ge", "8f", 0.1243, 0.4577, 0.2468], ["O", "4e", 0, 0.3635, 0.25], ["O", "8f", 0.0479, 0.069, 0.8919], ["O", "8f", 0.1093, 0.3078, 0.7484], ["O", "8f", 0.1253, 0.409, 0.1037], ["O", "8f", 0.2212, 0.4085, 0.3885]], "relaxed_in": "r²SCAN", "starting_structure": "a calculated one from the Alexandria database"}, "values": {"electronic_permittivity": 2.8, "refractive_index": 1.67, "principal_refractive_indices": [1.652, 1.653, 1.712], "birefringence": 0.06, "reflectance_below_the_gap": 0.063, "electronic_polarisability_Å3_per_formula_unit": 8.18, "electronic_permittivity_tensor": [[2.73, 0, 0], [0, 2.73, 0], [0, 0, 2.93]], "born_charges_e": [{"site": "Ba1", "mean": 2.63, "tensor": [[2.83, -0.34, 0.14], [-0.35, 2.41, -0.08], [-0.01, 0.02, 2.65]]}, {"site": "Ba2", "mean": 2.63, "tensor": [[2.51, -0.16, -0.04], [-0.16, 2.72, -0.03], [0.02, 0.01, 2.66]]}, {"site": "Ge1", "mean": 3.0, "tensor": [[2.77, 0, 0], [0, 3.0, 0], [0, 0, 3.24]]}, {"site": "Ge2", "mean": 3.0, "tensor": [[2.94, -0.1, -0.02], [-0.1, 2.82, 0], [-0.01, 0, 3.23]]}, {"site": "O1", "mean": -1.91, "tensor": [[-2.79, 0, 0.03], [0, -1.26, 0], [0.01, 0, -1.67]]}, {"site": "O2", "mean": -1.87, "tensor": [[-1.51, 0.01, -0.01], [0, -1.99, 0.58], [-0.02, 0.42, -2.1]]}, {"site": "O3", "mean": -1.91, "tensor": [[-1.64, -0.66, 0.01], [-0.66, -2.41, 0.01], [0.01, 0, -1.67]]}, {"site": "O4", "mean": -1.85, "tensor": [[-1.83, 0.2, 0.49], [0.2, -1.6, -0.28], [0.35, -0.21, -2.11]]}, {"site": "O5", "mean": -1.87, "tensor": [[-1.87, 0.21, -0.51], [0.2, -1.62, 0.3], [-0.36, 0.21, -2.12]]}]}, "measured": ["Measured on BaGeO3 (hexagonal): refractive index 1.726 (at 589 nm, greatest principal value)."], "ground_state": {"method": "r²SCAN", "program": "dft", "energy_above_hull_meV_per_atom": 0, "magnetic_order": "none"}, "notes_on_the_results": {"notes": ["The field's k-mesh was a little too coarse. So HSE06's response is corrected by two thirds of the change that r²SCAN shows from that mesh to a converged one, since HSE06's electronic permittivity changed by about that share in our tests. Uncorrected, the mean electronic permittivity is 2.79."]}, "run_times": {"this_property": ["HSE06 single point (30 atoms, 9 k-points): 26 s on 16 vCPUs (AMD EPYC).", "HSE06 DFPT permittivity and Born charges with their ground state (30 atoms, 9 k-points): 16 min on 32 vCPUs (AMD EPYC).", "r²SCAN DFPT permittivity and Born charges with their ground state (30 atoms, 9 k-points): 2.0 min on 16 vCPUs (AMD EPYC).", "r²SCAN DFPT permittivity and Born charges with their ground state (30 atoms, 18 k-points, further k-points of its own for the field's response): 48 s on 16 vCPUs (AMD EPYC).", "Together these used 9.5 vCPU-hours."]}}